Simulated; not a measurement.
{"formula": "Zr2ZnAl2", "space_group": "C2/m", "property": "optical response and colour of a metal", "method": {"name": "r²SCAN", "program": "dft", "known_error": "In our tests on 21 metals, its reflectance near 633 nm missed the measured one by 4 percentage points in the median, but by 19 to 28 in copper, TiN and AuAl₂, and in an earlier test by 38 in VN."}, "notes": ["The spectrum is that of independent particles, without local fields or spin–orbit coupling. The free electrons' damping isn't calculated, but taken as 0.1 eV. The transitions between bands are smeared by 0.1 eV, and their lifetimes, which would smooth peaks and dips, are left out.", "A reflectance is a flat surface's at normal incidence, and the colour is that of its mirror reflection in daylight. They and ε are means over polarisations. The film is free-standing and has that mean ε, and the sunlight is AM1.5G. The sphere is far smaller than the wavelength, and a value for a range is a mean over photon energy.", "The lowest plasmon is taken as the first energy at which ε₁ rises through zero with an ε₂ under 2, or under 5 if that zero is sharp. The strongest peak of energy loss can lie far higher. Over 8 eV ε₁ often grazes zero, so the plasmon can be many eV wide, and another zero could have counted. Its energy hasn't been tested against measurement."], "structure": {"cell": {"a": 10.189, "b": 4.096, "c": 9.897, "beta": 116.24}, "sites": [["Zr", "4i", 0.0011, 0, 0.3261], ["Zr", "4i", 0.1823, 0, 0.1024], ["Zn", "4i", 0.2856, 0, 0.6681], ["Al", "4i", 0.356, 0, 0.4353], ["Al", "4i", 0.4676, 0, 0.1127]], "relaxed_in": "r²SCAN", "starting_structure": "a calculated one from the Alexandria database"}, "values": {"unscreened_plasma_energy_of_free_electrons_eV": 2.74, "least_unscreened_plasma_energy_over_polarisations_eV": 2.25, "polarisation_of_plasmon_and_onset": "in the direction in which the crystal conducts best", "lowest_plasmon_eV": 15.52, "interband_onset_eV": null, "reflectance_percent": {"450 nm": 44, "550 nm": 47, "633 nm": 50, "650 nm": 51}, "permittivity_at_633_nm": {"ε1": 0.88, "ε2": 17}, "interband_ε2": {"0.5 eV": 58, "0.75 eV": 34, "1 eV": 29, "1.25 eV": 24, "1.5 eV": 22, "2 eV": 17, "3 eV": 12, "5 eV": 12}, "colour_CIELAB": {"L*": 74, "a*": 2, "b*": 4, "C*": 4}, "sunlight_absorbed_by_an_opaque_piece_percent": 47, "daylight_through_a_10_nm_film_percent": 29, "width_of_hyperbolic_range_eV": 0.0, "absorption_of_a_small_sphere_in_water_um2_per_um3": {"400 to 700 nm": 16, "700 to 1350 nm": 5.9}, "mean_interband_ε2_from_800_to_2500_nm": 31}, "ground_state": {"method": "r²SCAN", "program": "dft", "energy_above_hull_meV_per_atom": 53, "magnetic_order": "none"}, "notes_on_the_results": {"notes": ["The free electrons' plasma energy is 2.74 eV (3.3 perpendicular to the ab plane, 2.6 along a and 2.3 along b). The plasmon is given for light polarised in the direction in which the crystal conducts best. That polarisation's ε₁ first rises through zero at 1.89 eV, but with an ε₂ of 14 that is too damped to count as a plasmon. The lowest zero that is sharp, or has little loss, is the plasmon at 15.52 eV.", "For light polarised in the direction in which the crystal conducts best, the ε₂ of the transitions between bands is already over 1 at 0.3 eV, the lowest energy that is looked at, so no onset is given. A clear window, in which it stays under 1 just above the plasmon, is looked for only where the plasmon lies under 5 eV.", "At 633 nm, by axis, ε is −2.1 + 19i nearly perpendicular to the bc plane, 1.8 + 14i at 8° from c and 2.9 + 19i along b. Depending on the polarisation, the reflectance runs from 45 to 55%, a contrast of 10 points.", "The absorption of a small sphere of it in water has no strong, clear peak between 0.5 and 5 eV, but rises to 40 μm² per μm³ by 5 eV. The sphere's plasmon needs ε₁ near −3.5 and a small ε₂.", "From 0.42 eV to 2.31 eV, ε₁ is negative for one polarisation and positive for another, and that is the widest of several such stretches. But to count as hyperbolic it has to be larger in size than ε₂ in both, and no such range is 0.05 eV wide. Within that stretch it comes nearest at 0.88 eV, where ε is −19 + 25i along c and 13 + 28i along b."]}, "run_times": {"this_property": ["r²SCAN single point with independent-particle optics (10 atoms, 384 k-points, 192-point k-mesh for the optics, 118 bands, k·p interpolation between the k-points): 29 s on 16 vCPUs (AMD EPYC)."]}}